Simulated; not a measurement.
{"formula": "KLiNp2Se4", "space_group": "Cmcm", "property": "magnetic ground state among collinear orders", "method": {"name": "r²SCAN+rVV10", "program": "dft", "known_error": "On compounds of Ce, Yb and the actinides in our tests, it told rightly whether a magnet has a net moment or is an antiferromagnet in 29 of 41, and gave moments to 30 of 43 that have no magnetic order."}, "notes": ["The moments are spins alone, and a site's is that within a sphere whose radius is about 0.4 of its atom's shortest bond.", "A label such as Se1 counts that element's sites, in the structure's order.", "The values with spin–orbit coupling rest on a further run, with no atom moved and the spins started along c. All the others leave it out. A small change in an actinide's spin doesn't show that the coupling matters little.", "A partly filled 5f shell has several states in r²SCAN, and a calculation can end in one that is up to 0.1 eV per atom above the lowest, with another gap and another ranking of the magnetic orders.", "The moments on neptunium are the spins alone, without the orbital moment, which opposes the spin and is usually as large or larger. The real moments on neptunium, and their order, may be quite different, or they may vanish.", "r²SCAN puts the filled 5f levels of neptunium too high and the empty ones too low, so the real gap may be much wider than r²SCAN's.", "The ground state's two gaps alone don't show whether spin–orbit coupling has inverted the bands."], "caution": "Some of these results are doubtful; see the notes after them.", "values": {"magnetic_order": "antiferromagnetic", "kind_of_order_is_decided_in_this_method": true, "net_moment_μB_per_formula_unit": 0.0, "site_moments_μB": {"Np": [3.73, -3.73], "Se1": [0.05, -0.05], "Se3": [0.04, -0.04]}, "with_spin_orbit": {"sizes_of_spin_moments_μB": {"Np": 3.59}}, "without_it_on_the_same_k_points": {"sizes_of_spin_moments_μB": {"Np": 3.73}}, "list_of_orders": [{"order": "the ground state's order (spins opposed in none of the Np–Np pairs at 4.17 Å, none at 4.27 Å, none at 4.32 Å, all at 5.54 Å and none at 5.97 Å)", "energy_meV_per_magnetic_atom": -0.5}, {"order": "parallel spins", "energy_meV_per_magnetic_atom": 0}, {"order": "spins opposed in all of the Np–Np pairs at 4.17 Å, none at 4.27 Å, none at 4.32 Å, none at 5.54 Å and all at 5.97 Å", "energy_meV_per_magnetic_atom": 0.8}, {"order": "spins opposed in none of the Np–Np pairs at 4.17 Å, none at 4.27 Å, all at 4.32 Å, none at 5.54 Å and none at 5.97 Å", "energy_meV_per_magnetic_atom": 1.3}, {"order": "spins opposed in all of the Np–Np pairs at 4.17 Å, none at 4.27 Å, none at 4.32 Å, all at 5.54 Å and all at 5.97 Å", "energy_meV_per_magnetic_atom": 2.2}]}, "structure": {"cell": {"a": 4.255, "b": 14.114, "c": 14.724}, "sites": [["K", "4c", 0, 0.109, 0.25], ["Li", "4c", 0, 0.837, 0.25], ["Np", "8f", 0, 0.3666, 0.0612], ["Se", "4a", 0, 0, 0], ["Se", "4c", 0, 0.4315, 0.25], ["Se", "8f", 0, 0.2657, 0.6122]], "relaxed_in": "r²SCAN+rVV10", "starting_structure": "a calculated one from the Alexandria database"}, "ground_state": {"method": "r²SCAN+rVV10", "program": "dft", "energy_above_hull_meV_per_atom": 6}, "notes_on_the_results": {"notes": ["By their coarse meshes of k-points, the list's energies can be several meV off.", "Spins are parallel out to 4.31 Å, and opposed in all of the Np–Np pairs at 5.56 Å and in none at 5.96 Å. The spins form (001) layers 1.8 to 5.6 Å apart, two up and two down. The pairs that Se bridges at over 140° are Np–Se–Np at 5.56 Å (144°), all opposed; and Np–Se–Np at 5.96 Å (180°), all parallel.", "This is the lowest state found from 14 collinear starts. The list's distances and energies, per Np, are from rougher runs with fewer k-points, on the structure relaxed from parallel spins. With the two compared states relaxed and with the full k-points, this state lies 5.7 meV per Np below parallel spins. The list leaves out further states, from +4.6 up."]}}